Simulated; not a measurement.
{"formula": "PaPd6In", "space_group": "P4/mmm", "property": "orbital make-up of the electronic states", "method": {"name": "r²SCAN, with Löwdin's projections of the states", "program": "our DFT code", "known_error": "In our tests on 61 crystals, our DFT code and VASP agreed within 0.05 eV on a centre and 1 point on a share nine times in ten, but another choice of orbitals often changes a share by 10 to 60% of itself, and typically moves a centre by 0.1 eV, or by 0.3 for an early metal's d and 0.7 for a metal's p."}, "notes": ["Our DFT code projects the states on free atoms' orbitals, made orthogonal by Löwdin's method, and our own script averages over energy, so counts and shares are approximate.", "A shell's centre is the mean energy of the middle 80% of its filled states, over all its element's atoms, and its marks are the means around their 10% and 90% points. Its count includes its share of the bonds, so a formally empty shell has one too.", "Energies are from the Fermi level, and states are counted down to −12 eV, or −17 for Pa 6d, In 5s and In 5p. A shell may have gaps between its marks, so its centre is a mean and needn't be a level. Weight in a distant band can pull a mark far out, and the centre too.", "In reality the 5f states of Pa are much changed by spin–orbit coupling and by correlation, which are left out, so their figures are only a rough guide.", "Densities of states are of both spins, and are converged to about 5%, except beside narrow peaks and in dips. Those at the Fermi level are averaged over about 0.1 eV, so beside a steep edge they take in its tail.", "The rest of the states lies in shells that aren't named, such as most elements' outer s, or in no orbital, as between the atoms. Most metals' empty p shells aren't projected on, so their neighbours' counts and shares take in part of that weight.", "The d shell of Pa is wide enough to take in part of the neighbours' states, so its weight in the filled states and at the Fermi level can be too high.", "These states are calculated without spin–orbit coupling, which would split In 5p.", "The remaining notes are on the crystal's structure and ground state.", "Few compounds of Pa have been made, so a missing competing phase is likelier than usual.", "DFT can miss strong correlation in the 5f bands of protactinium, so the real states at the Fermi level may be quite different."], "structure": {"cell": {"a": 4.078, "c": 8.043}, "sites": [["Pa", "1a", 0, 0, 0], ["Pd", "1c", 0.5, 0.5, 0], ["Pd", "1d", 0.5, 0.5, 0.5], ["Pd", "4i", 0, 0.5, 0.2471], ["In", "1b", 0, 0, 0.5]], "relaxed_in": "r²SCAN", "starting_structure": "a calculated one from the Alexandria database"}, "values": {"filled_shells": {"Pa 6d": {"electrons_per_atom": 3.1, "centre_eV": -3.96, "lower_mark_eV": -5.8, "upper_mark_eV": -1.2}, "Pa 5f": {"electrons_per_atom": 1.6, "centre_eV": -2.77, "lower_mark_eV": -4.9, "upper_mark_eV": -0.4}, "Pd 4d": {"electrons_per_atom": 9.2, "centre_eV": -3.5, "lower_mark_eV": -5.3, "upper_mark_eV": -1.7}, "In 5s": {"electrons_per_atom": 1.2, "centre_eV": -5.98, "lower_mark_eV": -8.1, "upper_mark_eV": -1.3}, "In 5p": {"electrons_per_atom": 1.9, "centre_eV": -3.97, "lower_mark_eV": -6.0, "upper_mark_eV": -0.9}}, "states_at_the_fermi_level_per_eV_per_atom": 0.14, "mean_states_per_eV_per_atom_in_ranges_from_the_fermi_level": {"−1.5 to 0 eV": 0.49, "−0.3 to 0 eV": 0.19, "0 to 0.3 eV": 0.12, "0 to 1.5 eV": 1.42}, "shares_at_the_fermi_level_percent": {"Pa 5f": 30, "In 5p": 24, "Pd 4d": 22, "Pa 6d": 9, "In 5s": 2, "the rest": 14}, "states_at_the_fermi_level_per_eV_per_atom_of_its_element": {"Pa 6d": 0.1, "Pa 5f": 0.35, "Pd 4d": 0.041, "In 5s": 0.023, "In 5p": 0.27}}, "ground_state": {"method": "r²SCAN", "program": "our DFT code", "energy_above_hull_meV_per_atom": 0, "magnetic_order": "none"}, "notes_on_the_results": {"notes": ["Within 1.5 eV of the Fermi level the density of states, per eV and atom and averaged over about 0.1 eV, is highest (3.34) at +0.80 eV. It stays above half of that from +0.53 to +1.08 eV. Within 1.5 eV of the Fermi level it is lowest (0.11) at +0.15 eV."]}, "run_times": {"this_property": ["Our DFT code, r²SCAN single point with density of states (8 atoms, 405 k-points, 2,048-point k-mesh for the density of states): 27 s on 16 vCPUs (Intel Xeon)."]}}